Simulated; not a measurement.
{"formula": "Ca8Bi5S", "space_group": "I-4", "property": "plasma frequency and Fermi velocity", "method": {"name": "r²SCAN+rVV10", "program": "The DFT code and BoltzTraP2 26.3.1", "known_error": "In our tests on 28 metals, its plasma frequencies missed the measured ones by 13% in the median and were mostly too high, most of all in the magnets Fe and FeSn, at 1.7 and 2.6 times the measured."}, "notes": ["BoltzTraP2 interpolated the bands from 186 irreducible k-points. The sums over the Fermi surface are at 300 K, without spin–orbit coupling. The plasma frequency is Drude's, unscreened. All electrons are taken to have one mean free path λ, which isn't calculated. Correlations that make electrons heavier are left out."], "values": {"plasma_frequency_eV": 1.62, "rms_fermi_velocity_1e5_m_per_s": 2.55, "resistivity_times_mean_free_path_1e-16_ohm_m2": 52.4, "lowest_plasma_frequency_eV": 1.61, "highest_plasma_frequency_eV": 1.62, "resistivity_times_mean_free_path_along_best_axis_1e-16_ohm_m2": 51.5, "resistivity_times_mean_free_path_along_worst_axis_1e-16_ohm_m2": 54.3}, "structure": {"cell": {"a": 9.388, "c": 9.616}, "sites": [["Ca", "8g", 0.0643, 0.1963, 0.2949], ["Ca", "8g", 0.079, 0.3243, 0.9415], ["Bi", "2a", 0, 0, 0], ["Bi", "8g", 0.1265, 0.2515, 0.6197], ["S", "2c", 0, 0.5, 0.25]], "relaxed_in": "r²SCAN+rVV10", "starting_structure": "a calculated one from the Alexandria database"}, "ground_state": {"method": "r²SCAN+rVV10", "program": "dft", "energy_above_hull_meV_per_atom": 45, "magnetic_order": "none"}, "notes_on_the_results": {"notes": ["The plasma frequency is 1.62 eV in the ab plane and 1.61 along c, with a root mean square of 1.62. On their own k-mesh, these sums have 0.46 states per eV and atom at the Fermi level.", "The resistivity times λ is 51.5 × 10⁻¹⁶ Ω m² in the ab plane and 54.3 along c, with a harmonic mean of 52.4.", "The remaining notes are on the crystal's structure and ground state.", "The ground state's Fermi level lies about 0.5 eV below a gap of about 1.1 eV, with 1 hole between them for every 14 atoms.", "Spin–orbit coupling takes the ground state's density of states at the Fermi level from 0.45 to 0.32 per eV per atom."]}, "run_times": {"this_property": ["r²SCAN+rVV10 single point with band energies, 5 runs (14 atoms, 108 k-points): from 9 s (bands at 32 k-points) to 1.7 min (bands at 320 k-points) on 16 vCPUs, summing to 3.7 min.", "BoltzTraP2, band interpolation and Boltzmann transport, 3 runs (14 atoms, 4 bands): from 2 s (32 irreducible k-points) to 2 s (186 irreducible k-points) on 4 vCPUs (Intel Xeon), summing to 6 s.", "Together these used 60 vCPU-minutes."]}}